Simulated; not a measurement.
{"formula": "Sc2Pt4AlSi3", "space_group": "P-4m2", "property": "Bader charges", "method": {"name": "r²SCAN, with Bader's analysis of the density", "program": "our DFT code", "known_error": "In our tests on over 100 crystals, our DFT code's and VASP's mean charges of an element differed by 0.01 e in the median, and by about 0.3 e at most, in perchlorates, where our DFT code's match a calculation with all the electrons."}, "notes": ["Sites are numbered by element in the order of the structure's list, and are given only where an element's atoms differ by 0.05 e or more.", "A Bader charge is not an oxidation state: in a salt it's usually smaller, and in an alloy it also counts how the atoms share the space.", "Our own script averages the atoms' charges, and gives any maximum of the density on a bond between two like atoms of a non-metal or metalloid to those atoms.", "Electrons between the atoms, as in an electride, count as an atom's unless the density has a maximum there.", "The values leave out spin–orbit coupling."], "values": {"mean_charges_e": {"Sc": 1.68, "Pt": -2.01, "Al": 2.13, "Si": 0.84}, "charges_of_unlike_sites_e": {"Pt1": -1.25, "Pt2": -1.25, "Pt3": -2.76, "Si1": 0.65, "Si2": 0.94}, "mean_basin_volumes_Å3": {"Sc": 11.4, "Pt": 24.8, "Al": 5.4, "Si": 12.1}}, "structure": {"cell": {"a": 3.931, "c": 10.585}, "sites": [["Sc", "2g", 0, 0.5, 0.2411], ["Pt", "1a", 0, 0, 0], ["Pt", "1b", 0.5, 0.5, 0], ["Pt", "2g", 0, 0.5, 0.6421], ["Al", "1c", 0.5, 0.5, 0.5], ["Si", "1d", 0, 0, 0.5], ["Si", "2g", 0, 0.5, 0.8599]], "relaxed_in": "r²SCAN", "starting_structure": "a calculated one from the Alexandria database"}, "ground_state": {"method": "r²SCAN", "program": "our DFT code", "energy_above_hull_meV_per_atom": 67, "magnetic_order": "none"}, "run_times": {"this_property": ["Our DFT code, r²SCAN single point with Bader charges (10 atoms, 588 k-points): 24 s on 4 vCPUs (AMD EPYC)."]}}